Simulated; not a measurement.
{"formula": "Y2Ti2O5Te2", "space_group": "I4/mmm", "property": "band gap", "method": {"name": "HSE06, without phonons or spin–orbit coupling, but for the values that name the coupling", "program": "dft", "known_error": "In our tests HSE06 closed several narrow gaps, of up to 0.3 eV, and an optical one of 0.75 eV. A zero can also be false where the real crystal has a lower symmetry."}, "notes": ["The calculation keeps the crystal's symmetry, so it could miss a gap that needs orbitals or charges to order, or atoms to pair."], "caution": "The crystal's structure or ground state is in some doubt; see the notes after the results.", "structure": {"cell": {"a": 3.832, "c": 26.764}, "sites": [["Y", "4e", 0, 0, 0.3633], ["Ti", "4e", 0, 0, 0.0671], ["O", "2a", 0, 0, 0], ["O", "8g", 0, 0.5, 0.0836], ["Te", "4e", 0, 0, 0.1928]], "relaxed_in": "r²SCAN+rVV10", "starting_structure": "a calculated one from the Alexandria database"}, "values": {"band_gap_eV": 0.0, "band_gap_with_spin_orbit_eV": 0.0}, "ground_state": {"method": "r²SCAN+rVV10", "program": "dft", "energy_above_hull_meV_per_atom": 56, "band_gap_eV": 0.0, "band_gap_with_spin_orbit_eV": 0.0, "magnetic_order": "none"}, "notes_on_the_results": {"notes": ["The bands touch, cross or nearly do, so any gap is under 0.05 eV.", "The band edges aren't followed once the gap has closed, so how far the bands overlap or have crossed is unknown.", "When HSE06 is made self-consistent with spin–orbit coupling, any gap is still under 0.05 eV.", "The remaining notes are on the crystal's structure and ground state.", "The ground state's bands, in r²SCAN+rVV10, touch or overlap only slightly, and that functional can close a real gap."]}, "run_times": {"this_property": ["HSE06 single point with band energies (11 atoms, 81 k-points, bands at 10 k-points): 3.5 min on 16 vCPUs (AMD EPYC).", "HSE06 single point (11 atoms, 81 k-points): 49 s on 16 vCPUs (AMD EPYC).", "HSE06+SOC single point with band energies (11 atoms, 81 k-points, bands at 2 k-points): 3.5 min on 32 vCPUs (AMD EPYC).", "Together these used 3.1 vCPU-hours."]}}